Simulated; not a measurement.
{"formula": "KSO3Cl", "space_group": "P-3m1", "property": "band gap", "method": {"name": "HSE06, without phonons or spin–orbit coupling, but for the values that name the coupling", "program": "dft", "known_error": "In our tests on crystals other than halides to which it gave 4 to 6 eV, HSE06 missed 14 measured band gaps by 0.4 eV on average, nearly always too narrow, and 28 edges of absorption by as much, either way."}, "caution": "The crystal's structure or ground state is in some doubt; see the notes after the results.", "structure": {"cell": {"a": 5.941, "c": 7.918}, "sites": [["K", "1a", 0, 0, 0], ["K", "1b", 0, 0, 0.5], ["S", "2d", "1/3", "2/3", 0.2294], ["Cl", "2d", "1/3", "2/3", 0.9621], ["O", "6i", 0.1963, 0.8037, 0.2698]], "relaxed_in": "r²SCAN", "starting_structure": "a calculated one, made by putting other elements into a structure from the Materials Project or the Crystallography Open Database and relaxing it with the learned potential PET-OMat"}, "values": {"band_gap_eV": 6.0, "gap_type": "direct", "valence_top_at": "Γ", "conduction_bottom_at": "Γ", "least_direct_gap_eV": 6.0, "band_gap_with_spin_orbit_eV": 6.0}, "ground_state": {"method": "r²SCAN", "program": "dft", "energy_above_hull_meV_per_atom": 5, "band_gap_eV": 4.76, "magnetic_order": "none"}, "notes_on_the_results": {"notes": ["The valence bands are as high at M, to within 0.01 eV.", "Spin–orbit coupling doesn't change the gap in r²SCAN on this structure, and so is taken not to change HSE06's.", "The remaining notes are on the crystal's structure and ground state.", "The crystal lies 5 meV per atom above another structure of this formula, one built by analogy with a form of KSO₃F, in space group Pnma."]}, "run_times": {"this_property": ["HSE06 single point with band energies (12 atoms, 36 k-points, bands at 3 k-points): 15 s on 16 vCPUs (Intel Xeon).", "r²SCAN+SOC single point with band energies (12 atoms, 36 k-points, with a search for the band edges over many further k-points): 8 s on 16 vCPUs (Intel Xeon).", "Together these used 6.1 vCPU-minutes.", "Of these, the runs added for a study of the band edges with spin–orbit coupling (methods run: r²SCAN+SOC) used 2.1 vCPU-minutes.", "A calculation may also rest on runs that weren't added for it."]}}